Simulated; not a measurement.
{"formula": "BiCoPtO6", "space_group": "P-31c", "property": "electric field gradients and quadrupole couplings", "method": {"name": "r²SCAN+U (U = 2.3 eV on Co)", "program": "dft", "known_error": "In our tests on 74 crystals, none a known magnet or with a U, 83 quadrupole couplings lay typically 10% from the measured ones, but small ones can be far off, and in four salts with nearly degenerate d orbitals Fe's Mössbauer splittings were mostly 1.6 to 3 times too large."}, "notes": ["The gradients are for atoms at rest. Vzz is the tensor's principal value of largest size. A coupling is the size of eQVzz/h, for the isotope's tabulated quadrupole moment Q (Stone, IAEA, INDC(NDS)-0833, 2021, and for Bi arXiv:2503.19488). The gradients are calculated with harder PAW data than usual, which can change the gradients at elements other than Bi by about a tenth.", "Spin–orbit coupling is left out, which can move the gradients at and beside Bi and Pt. In our tests it moved some heavy elements' by next to nothing, and Bi's in Bi₂Se₃ by over half."], "caution": "Some of these results are doubtful; see the notes after them.", "values": {"sites": {"Bi": {"Vzz_1e21_V_per_m2": -9.03, "asymmetry": 0.0, "Vzz_axis": "along c", "isotope": "209Bi", "quadrupole_coupling_size_MHz": 92.2, "highest_NQR_line_MHz": 15.4}, "Co": {"Vzz_1e21_V_per_m2": 0.17, "asymmetry": 0.0, "isotope": "59Co", "quadrupole_coupling_size_MHz": 1.7, "highest_NQR_line_MHz": 0.364}, "Pt": {"Vzz_1e21_V_per_m2": null}, "O": {"Vzz_1e21_V_per_m2": -13.0, "asymmetry": 0.54, "isotope": "17O", "quadrupole_coupling_size_MHz": 8.04, "highest_NQR_line_MHz": 2.3}}}, "structure": {"cell": {"a": 5.059, "c": 9.163}, "sites": [["Bi", "2b", 0, 0, 0], ["Co", "2c", "1/3", "2/3", 0.25], ["Pt", "2d", "2/3", "1/3", 0.25], ["O", "12i", 0.0124, 0.3697, 0.1344]], "relaxed_in": "r²SCAN+U (U = 2.3 eV on Co)", "starting_structure": "a calculated one from the Alexandria database"}, "ground_state": {"method": "r²SCAN+U", "program": "dft", "energy_above_hull_meV_per_atom": 70, "magnetic_order": "none"}, "notes_on_the_results": {"notes": ["In 10²¹ V/m², Vzz comes out as −1.0 (asymmetry 0.00) at Pt. That isn't given as a value, since it's what is left of large parts that cancel, on which our codes have disagreed.", "By Löwdin's projections, Bi's p orbital along the axis of Vzz holds 0.55 electrons, and the two across it 0.51 each on average. These counts move charge from anions to cations, so they compare only between sites with like neighbours, and to about 0.03 electron. In our tests an imbalance of under 0.2 electron followed the gradient poorly.", "At Co and O, a coarser mesh of k-points may change the gradient by up to a quarter, or by 0.04 × 10²¹ V/m² where it is small.", "The remaining notes are on the crystal's structure and ground state.", "The crystal comes out as a metal with its U, which suits insulators: a U favours moments, and an order of charges or orbitals that would open a gap can be missed.", "Spin–orbit coupling takes the ground state's density of states at the Fermi level from 0.31 to 0.22 per eV per atom."]}, "run_times": {"this_property": ["r²SCAN+U single point with electric field gradients, 2 runs (18 atoms, 800 eV cutoff): 30 s (600 k-points) and 44 s (1,183 k-points) on 16 vCPUs (AMD EPYC).", "r²SCAN+U single point (18 atoms, 600 k-points): 19 s on 16 vCPUs (Intel Xeon).", "Together these used 25 vCPU-minutes."]}}